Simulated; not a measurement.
{"film": "amorphous In–Ga–Zn oxide (In:Ga:Zn = 4:1:1)", "defect": "one added H", "method": "Plane-wave PAW DFT in VASP 6.6.1, with the potentials In_d, Ga_d_GW, Zn, O and H, at 450 eV, in a periodic amorphous cell of about 72 metal atoms, made self-consistent at the one k-point (¼, ¼, ¼). Each run begins with a rough one in PBEsol, which in a charged cell gives a BRMIX warning, as it starts from neutral atoms. Every run is a single point at a structure that r²SCAN relaxed in our DFT code, in a cell that a learned potential had quenched. A defect's structure is a minimum from a search about one site. It needn't be the lowest there, nor its charge the stable one. The cell has one defect for about 100 O, and a uniform background cancels any charge. Its O are matched to the perfect film's by the least movement, which also names any vacant site, and a distance from the defect is from the nearest of that site and its H. r²SCAN and LAK are meta-GGAs, and HSE06 is a screened hybrid. A shift is a core electron's binding energy, as XPS sees it, less its element's mean in the perfect cell. An initial-state shift has no hole, and is that of the depth of r²SCAN's 1s level, for the metals too. A shift with the hole comes from the cost in total energy of taking an electron from one atom's O 1s, In 3d, Ga 2p or Zn 2p shell and out of the cell, while the valence electrons relax, without spin, and the atoms and the other core electrons are held. That cost less the 1s level's depth is set against its mean over eight O, or two atoms of that metal, drawn at random from the perfect cell, and the difference is added to the initial-state shift. A defect's cell is aligned with the perfect one on the levels of the half of the atoms that lie furthest from the defect. The atoms described are any hydroxyl's O, the nearest metal to any H on metal and, where electrons are trapped, the nearby metal or pair of metals whose spheres gain most s electrons in r²SCAN. Beside an H, those must also match the metals that hold the electrons in our DFT code. If that leaves no O or no metal, the most changed one is added, which is that within 4 Å whose 1s level the defect moves most, up or down. In, Ga and Zn count as bonded to O within 2.65, 2.35 and 2.5 Å, and to H within 2.45, 2.2 and 2.25, and H to O within 1.3.", "film's_making": "The film is modelled by 7 cubic, periodic and stoichiometric cells of 174 atoms, with no surface and no hydrogen of their own. A learned potential cooled each from a melt, at 10 K/ps from 1,900 to 700 K, at no pressure. 1 more of this film's cells was dropped for beginning to crystallise. r²SCAN relaxed the cells to zero pressure, though a cube keeps a shear stress of about 1 GPa, and aged them: it put a vacancy (neutral, and +2) or a proton at each O, or a hydride beside each metal atom, relaxed, undid that and relaxed again, and kept any form that was over 0.04 eV lower with no O–O or metal–metal bond. A wider search can still find lower ones. A sputtered or ALD film isn't made so, and its structure may differ.", "known_errors": "An initial-state shift can have the wrong sign beside a defect: in our first 450 or so defects, r²SCAN's hole added 0.4 to 1.0 eV at a hydroxyl, and took 0.3 to 1.0 eV from a metal with trapped electrons, 0.2 ± 0.1 from a hydride's metal and 0.1 ± 0.2 from an O beside a vacancy. Beside a charged defect that was alone, with no free carriers, the shifts would be roughly 0.2 eV higher for each positive charge and lower for each negative one, which can be 100% of them, and that isn't added. The few drawn atoms leave the zero of the shifts with a hole unsure by about 0.04 eV, or 8% of a shift of 0.5 eV. In five defects' cells, a cutoff of 600 eV or four k-points moved r²SCAN's shifts by at most 0.01 eV, or 2% of their mean size. Between gases, such shifts were within about 5% of those of PySCF with all electrons, though each metal had only two or three gases. No larger cell was tried, and no second code has repeated a film.", "lab_check": "Against hydroxyls' measured O 1s shifts in eight crystalline hydroxides and oxyhydroxides, r²SCAN's were 14% (0.16 eV) off on average, mostly too small, which passes our bar of 25%. LAK's and HSE06's were 12% off. In amorphous InGaZnO₄, ZnGa₂O₄ and ZnAl₂O₄, seven separations of O 1s from a metal's line, less the same in that metal's own oxide, were 92% (0.23 eV) off in r²SCAN, which misses that bar, though the sources themselves scatter by 0.1 to 0.3 eV. The shifts of metal–metal bonds in GaSe and InSe had the right sign and were 33% too small, but are too few for a test. No shift at a vacancy or a hydride was checked.", "series": "XPS shifts: added H atoms in amorphous In–Ga–Zn oxide (In:Ga:Zn = 4:1:1)", "cell": {"name": "cell 5, site 151", "atoms_with_no_defect": "In48 Ga12 Zn12 O102", "side_Å": 13.17, "film's_density_g/cm³": 6.37}, "charge": "−1", "hydrogen_is": "a hydroxyl", "atoms_within_4_Å_of_the_defect_or_described_below,_by_their_numbers_in_this_cell,_xyz_in_Å": "H 174: 0.00 0.00 0.00; O 87: 0.54 -0.37 0.74; O 154: -0.93 0.62 -1.52; In 41: -1.73 -1.36 -1.03; Ga 58: -0.70 2.26 -0.67; In 38: 2.41 0.69 0.02; O 93: -2.34 -0.55 0.87; In 47: -0.80 -0.51 2.40; Zn 71: 1.33 -2.32 0.05; O 151: 1.13 2.38 -0.50; O 145: -0.07 -2.58 -1.28; O 158: -1.45 2.30 1.05; O 126: 2.80 -1.35 -0.52; Zn 63: -0.51 0.62 -3.50; O 144: 2.75 2.02 1.53; O 73: 3.18 0.88 -1.95; In 13: -3.38 1.38 1.29; O 131: 0.54 -1.06 -3.69; O 112: 0.97 -3.60 1.42; O 103: -1.21 -2.52 2.85; In 45: -3.72 0.16 4.13", "about_this_form": ["In r²SCAN this form's highest filled level lies over the conduction edge or within 0.3 eV of it, so in a larger cell the band may take its electrons.", "Its H is bonded as at charge +1, and metals nearby trap the two further electrons. Except in Ga-rich films with no In, such forms nearly always lie over their site's form at +1 in HSE06, even with the Fermi level at the conduction edge.", "The film doesn't go back once this defect is undone, so its changes include a lasting rearrangement."], "atoms": [{"line": "O 1s of atom 87", "is": "a hydroxyl's O", "neighbours_(and_how_many_O_each_metal_has)": "In at 2.14 Å (5 O), Zn at 2.21 Å (4 O), In at 2.27 Å (6 O); H at 0.984 Å", "from_the_defect_Å": 0.98, "in_the_perfect_film": "Zn at 2.08 Å (4 O), In at 2.13 Å (5 O), In at 2.15 Å (5 O), In at 2.34 Å (5 O)", "moved_from_there_Å": 0.39, "initial-state_shift_in_r²SCAN_eV": 1.31, "of_which_the_change_from_the_perfect_film_eV": 1.16, "shift_with_the_hole_eV": {"r²SCAN": 1.92, "LAK": 2.07, "HSE06": 1.94}}, {"line": "In 3d of atom 45", "is": "a metal with a share of the trapped electrons", "neighbours": "O at 2.12, 2.19, 2.24 and 2.30 Å; nearest metal Zn at 2.99 Å", "from_the_defect_Å": 5.56, "in_the_perfect_film": "O at 2.05, 2.10, 2.12, 2.28, 2.36 and 2.57 Å; nearest metal Zn at 3.11 Å", "moved_from_there_Å": 0.45, "s_electrons_gained_in_r²SCAN": 0.14, "initial-state_shift_in_r²SCAN_eV": 0.17, "of_which_the_change_from_the_perfect_film_eV": -0.15, "shift_with_the_hole_eV": {"r²SCAN": -0.72, "LAK": -0.76, "HSE06": -0.85}}, {"line": "In 3d of atom 13", "is": "a metal with a share of the trapped electrons", "neighbours": "O at 2.16, 2.16, 2.21, 2.23 and 2.26 Å; nearest metal Ga at 2.93 Å", "from_the_defect_Å": 3.87, "in_the_perfect_film": "O at 2.08, 2.16, 2.18, 2.19, 2.21 and 2.23 Å; nearest metal Ga at 3.00 Å", "moved_from_there_Å": 0.17, "s_electrons_gained_in_r²SCAN": 0.06, "initial-state_shift_in_r²SCAN_eV": 0.06, "of_which_the_change_from_the_perfect_film_eV": 0.28, "shift_with_the_hole_eV": {"r²SCAN": -0.6, "LAK": -0.65, "HSE06": -0.71}}], "other_atoms_within_4_Å": {"columns": "the atom (and its neighbours), its distance from the defect in Å, its initial-state shift in r²SCAN, and the change in that from the perfect film, in eV", "rows": ["O 154 (InGaZn, was In2GaZn) 1.89 0.04 -0.03", "In 41 (5 O) 2.43 0.30 0.23", "Ga 58 (4 O) 2.46 -0.10 0.11", "In 38 (6 O, was 5 O) 2.51 0.13 0.10", "O 93 (In4) 2.55 0.21 0.16", "In 47 (5 O) 2.58 0.34 0.31", "Zn 71 (4 O) 2.67 0.41 0.28", "O 151 (In2Ga) 2.68 -0.47 -0.14", "O 145 (InGaZn) 2.88 0.42 0.29", "O 158 (InGa2) 2.92 0.18 0.11", "O 126 (In2GaZn) 3.16 -0.07 -0.22", "Zn 63 (4 O) 3.59 -0.10 0.00", "O 144 (In2Ga) 3.74 -0.03 0.05", "O 73 (In4) 3.83 0.18 0.01", "O 131 (InGaZn) 3.87 -0.11 -0.03", "O 112 (In3Zn) 3.99 0.78 0.16", "O 103 (In3) 3.99 0.17 0.25"]}, "initial-state_shifts_in_r²SCAN_of_the_cell's_101_O_other_than_a_hydroxyl's": {"mean_change_from_the_perfect_film_of_the_11_within_4_Å_eV": 0.06, "greatest_eV": {"here": 0.9, "at_the_same_sites_in_the_perfect_film": 0.86}, "number_over_+0.8_eV": {"here": 1, "at_the_same_sites_in_the_perfect_film": 1}}, "rough_addition_to_the_shifts_beside_the_defect_if_it_were_alone,_with_no_background_or_free_carriers,_as_a_point_charge_in_the_film's_calculated_static_permittivity_eV": -0.19, "mean_seconds_for_one_hole_on_16_vCPUs,_with_the_last_two_starting_from_r²SCAN's_orbitals": {"the start in PBEsol": 240, "r²SCAN": 403, "LAK": 527, "HSE06": 2966}, "run_times": ["r²SCAN ground state, with core levels and field gradients, in VASP, 2 runs (174 to 175 atoms): 477 to 583 s each on 16 vCPUs (AMD EPYC).", "single points with a core hole in r²SCAN, then LAK, then HSE06, in VASP, 3 runs (175 atoms): 3,088 to 5,329 s each on 16 vCPUs (AMD EPYC).", "LAK ground state, with core levels and field gradients, in VASP (175 atoms): 521 s on 16 vCPUs (AMD EPYC).", "HSE06 ground state, with core levels and field gradients, in VASP (175 atoms): 3,418 s on 16 vCPUs (AMD EPYC)."]}